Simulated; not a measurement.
{"formula": "TaS2", "space_group": "P6_3/mmc", "property": "phonon spectrum", "method": {"name": "harmonic phonons by finite displacements in r²SCAN+rVV10", "program": "Our DFT code for the forces and phonopy 4.13 for the interpolation, with our own scripts for the force constants and sums", "known_error": "In our tests of r²SCAN, 11 of 136 crystals with a measured structure had an imaginary mode, and in 7 crystals whose lowest mode was at 20i to 73i cm⁻¹, VASP's lay within 9 cm⁻¹ of it."}, "notes": ["The force constants are from frozen waves at 8 distinct wavevectors, on a superlattice that is at least 13 Å across. The softest waves were calculated again with more k-points.", "The electrons are smeared by 0.15 eV, which weakens any anomaly that comes from the Fermi surface.", "The zone's boundary is listed only where a wave doubles the cell.", "The k-points can move a metal's low modes far: in our tests a denser mesh raised one by half in one metal, and made a large imaginary one real in another.", "The spectrum is that of this magnetic state, and weak moments that the real metal lacks could hide an instability.", "The dispersion's lines are in the reciprocal axes of the conventional cell, and run from Γ up to the wave that doubles the primitive cell. A point with * is interpolated, which is least sure for the lowest branches, and can make a real mode imaginary.", "A negative frequency is an imaginary one.", "The values leave out spin–orbit coupling.", "The remaining notes are on the crystal's structure and ground state.", "The magnetic orders were compared without spin–orbit coupling, which is strong on Ta, and can change which is lowest."], "caution": "Some of these results are doubtful; see the notes after them.", "values": {"has_imaginary_modes": true, "most_imaginary_frequency_cm-1": -17, "most_imaginary_at": "Γ", "highest_frequency_cm-1": 397, "optical_frequencies_at_gamma_cm-1": [-17, -17, 38, 220, 220, 225, 225, 280, 280, 282, 282, 362, 379, 392, 397], "frequencies_at_zone_boundary_cm-1": {"A": [-12, -12, -12, -12, 27, 27, 222, 222, 222, 222, 281, 281, 281, 281, 371, 371, 395, 395], "M": [100, 100, 118, 119, 147, 151, 264, 265, 276, 278, 297, 314, 322, 322, 334, 334, 371, 380], "L": [100, 100, 119, 119, 149, 149, 264, 264, 277, 277, 306, 306, 322, 322, 334, 334, 376, 376]}, "dispersion_cm-1": {"(ζ, 0, 0)": {"ζ = 0": [-17, -17, 0, 0, 0, 38, 220, 220, 225, 225, 280, 280, 282, 282, 362, 379, 392, 397], "ζ = 1/8*": [9, 39, 41, 44, 66, 67, 231, 235, 239, 242, 279, 280, 280, 281, 353, 370, 388, 393], "ζ = 1/4": [52, 62, 83, 84, 112, 113, 254, 256, 274, 275, 276, 278, 294, 295, 331, 347, 380, 387], "ζ = 3/8*": [86, 90, 110, 110, 137, 140, 267, 268, 270, 272, 303, 307, 314, 321, 321, 325, 373, 381], "ζ = 1/2": [100, 100, 118, 119, 147, 151, 264, 265, 276, 278, 297, 314, 322, 322, 334, 334, 371, 380]}, "(ζ, ζ, 0)": {"ζ = 0": [-17, -17, 0, 0, 0, 38, 220, 220, 225, 225, 280, 280, 282, 282, 362, 379, 392, 397], "ζ = 1/6*": [62, 70, 94, 94, 120, 121, 265, 266, 272, 273, 284, 286, 300, 302, 323, 339, 378, 384], "ζ = 1/4": [94, 96, 111, 112, 140, 143, 277, 278, 288, 288, 298, 310, 310, 315, 320, 320, 371, 379], "ζ = 1/3*": [103, 103, 113, 113, 142, 146, 289, 295, 295, 297, 297, 307, 314, 314, 316, 316, 369, 377], "ζ = 1/2": [100, 100, 118, 119, 147, 151, 264, 265, 276, 278, 297, 314, 322, 322, 334, 334, 371, 380]}, "(0, 0, ζ)": {"ζ = 0": [-17, -17, 0, 0, 0, 38, 220, 220, 225, 225, 280, 280, 282, 282, 362, 379, 392, 397], "ζ = 1/8*": [-17, -17, -3, -3, 7, 37, 220, 220, 225, 225, 280, 280, 282, 282, 362, 379, 392, 396], "ζ = 1/4*": [-16, -16, -7, -7, 14, 35, 221, 221, 224, 224, 280, 280, 281, 281, 364, 377, 393, 396], "ζ = 3/8*": [-14, -14, -10, -10, 21, 31, 222, 222, 223, 223, 281, 281, 281, 281, 368, 374, 394, 395], "ζ = 1/2": [-12, -12, -12, -12, 27, 27, 222, 222, 222, 222, 281, 281, 281, 281, 371, 371, 395, 395]}}, "density_of_states": {"bin_width_cm-1": 20, "percent_of_modes": [0, 2, 2, 3, 8, 10, 3, 5, 0, 0, 0, 2, 3, 16, 11, 14, 8, 2, 7, 4], "percent_imaginary": 0.1}, "mean_frequency_cm-1": null, "zero_point_energy_meV_per_atom": null, "vibrational_entropy_J_per_K_mol_atoms": null, "isochoric_heat_capacity_J_per_K_mol_atoms": null}, "measured": ["Measured: highest zone-centre phonon 400 cm⁻¹ (2H, Raman spectroscopy).", "Measured: highest zone-centre phonon 404 cm⁻¹ (2H, single crystal, 300 K, Raman spectroscopy)."], "structure": {"cell": {"a": 3.326, "c": 13.351}, "sites": [["Ta", "2c", "1/3", "2/3", 0.25], ["S", "4e", 0, 0, 0.1334]], "relaxed_in": "r²SCAN+rVV10", "starting_structure": "a calculated one from the Materials Project"}, "ground_state": {"method": "r²SCAN+rVV10", "program": "our DFT code", "energy_above_hull_meV_per_atom": 26, "magnetic_order": "ferromagnetic", "kind_of_order_is_decided_in_this_method": false}, "notes_on_the_results": {"notes": ["There are imaginary modes at 2 of the 8 wavevectors that were calculated. The lowest calculated mode is 17i cm⁻¹ at Γ. It has 73% of its kinetic energy on Ta and 27% on S, and moves the atoms mostly perpendicular to c. So in r²SCAN the crystal would distort at 0 K, but that functional can invent such a mode in a magnetic metal. In our test it gave a stable ferromagnet (hcp Co) a mode of about 250i cm⁻¹ in two codes, where PBEsol has a real one at 266 cm⁻¹.", "The sums over the modes don't count as values, since they need every mode to be real. With every imaginary mode, which is 0.1% of all, taken as a real one of the same size, the sums over the zone give a mean frequency of 239 cm⁻¹, a zero-point energy of 44.4 meV per atom, and at 298 K an entropy of 26.8 and a heat capacity of 22.0 J/(K·mol of atoms). The lowest gap in the spectrum runs from 151 to 220 cm⁻¹.", "The forces are those of its calculated ferromagnetic order at 0 K.", "The remaining notes are on the crystal's structure and ground state.", "The crystal's relaxation moved far from the starting structure.", "The crystal lies 26 meV per atom above another structure of this formula, a measured one (COD 9007815) in space group P6_3/mmc too but with its atoms arranged differently.", "The magnetic order is undecided, since the lowest states are too close to rank with confidence. DFT often gives a metal weak moments that the real one lacks, so this one's may not be real.", "Spin–orbit coupling takes the ground state's largest spin moment from 0.31 to 0.18 μB."]}, "run_times": {"this_property": ["Our DFT code, r²SCAN+rVV10 single point (6 atoms, 1,024 k-points, spin-polarised): 31 s on 4 vCPUs (AMD EPYC).", "Our DFT code, r²SCAN+rVV10 single point, 13 runs (spin-polarised): from 18 s (6 atoms, 2,592 k-points) to 4.2 min (12 atoms, 1,296 k-points) on 16 vCPUs (AMD EPYC), summing to 23 min.", "Our DFT code, r²SCAN+rVV10 single point, 18 runs (spin-polarised): from 70 s (12 atoms, 512 k-points) to 3.5 min (24 atoms, 256 k-points) on 16 vCPUs (AMD EPYC), summing to 44 min.", "phonopy, phonon spectrum and thermal properties from given force constants (6 atoms): 2 s on 4 vCPUs (AMD EPYC).", "phonopy, phonon density of states from given force constants (6 atoms): 2 s on 4 vCPUs (AMD EPYC).", "phonopy, phonon dispersion from given force constants (6 atoms): 1 s on 4 vCPUs (AMD EPYC).", "Together these used 18 vCPU-hours."]}}